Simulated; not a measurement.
{"formula": "Ca2NiPtO6", "space_group": "C2/m", "property": "magnetic ground state among collinear orders", "method": {"name": "r²SCAN", "program": "dft", "known_error": "On insulators without a U in our tests, it told rightly whether a magnet has a net moment or is an antiferromagnet in 124 of 135, missed measured ordered moments by 0.4 μB on average, and gave an order to 9 of 22 that really have none. Its competing phases and elements may have used any of our builds. Put on one zero, their energies agreed within 0.13 meV per atom in nine of ten, but about one magnetic run in fifty ended in another state."}, "notes": ["The values leave out spin–orbit coupling."], "caution": "Some of these results are doubtful; see the notes after them.", "values": {"magnetic_order": "none", "kind_of_order_is_decided_in_this_method": true, "net_moment_μB_per_formula_unit": 0.0}, "structure": {"cell": {"a": 9.354, "b": 5.302, "c": 5.466, "beta": 126.52}, "sites": [["Ca", "4i", 0.2514, 0, 0.7397], ["Ni", "2a", 0, 0, 0], ["Pt", "2d", 0, 0.5, 0.5], ["O", "4i", 0.2415, 0, 0.1416], ["O", "8j", 0.0598, 0.246, 0.301]], "relaxed_in": "r²SCAN", "starting_structure": "a calculated one from the Alexandria database"}, "ground_state": {"method": "r²SCAN", "program": "dft", "energy_above_hull_meV_per_atom": 103}, "notes_on_the_results": {"notes": ["In r²SCAN+U the crystal comes out ferrimagnetic instead.", "Another structure of this formula, one from Alexandria in space group P2_1/c, lies 35 meV per atom below the crystal.", "No lower state came from starting with parallel or opposed spins. The first, coarse run had moments, which died in the relaxation.", "In r²SCAN, a gap as narrow as this crystal's is often half the real one, or less."]}}